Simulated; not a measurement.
{"formula": "Ba5As2OS", "space_group": "Cmc2_1", "property": "refractive index and optical absorption", "method": {"name": "r²SCAN+rVV10 by independent particles, moved to HSE06's gap, without excitons, local fields, phonons or spin–orbit coupling", "program": "dft", "known_error": "In our tests on 54 crystals with direct gaps over 1.2 eV, it missed the refractive index measured below the gap by 3% on average, while Abbe numbers were about a quarter too high, and absorption near the edge was often only half the measured."}, "notes": ["The onsets share the error of HSE06's gap. In our tests on 150 semiconductors to which it gave 1 to 4 eV, HSE06 missed the measured gap by 0.3 eV on average, and was up to about 1 eV too narrow in ionic ones.", "Coordinates of k are in the reciprocal axes of the conventional cell."], "caution": "Some of these results are doubtful; see the notes after them.", "values": {"refractive_index_at_long_wavelengths": 2.62, "electronic_permittivity": 6.87, "refractive_index_at_589_nm": 3.01, "refractive_index_at_589_nm_by_polarisation": {"along a": 2.87, "along b": 3.11, "along c": 3.04}, "birefringence_at_long_wavelengths": 0.046, "birefringence_at_589_nm": 0.241, "abbe_number": null, "onset_of_direct_absorption_at_1_per_μm_eV": 1.19, "onset_above_band_gap_eV": 0.04, "onset_of_direct_absorption_at_10_per_μm_eV": 2.36, "direct_absorption_at_589_nm_per_μm": 4.8, "efficiency_of_an_ideal_solar_cell_0.5_μm_thick_by_direct_absorption_percent": 30.4}, "structure": {"cell": {"a": 4.682, "b": 18.909, "c": 13.19}, "sites": [["Ba", "4a", 0, 0.0054, 0], ["Ba", "4a", 0, 0.137, 0.2252], ["Ba", "4a", 0, 0.1733, 0.5848], ["Ba", "4a", 0, 0.2099, 0.8987], ["Ba", "4a", 0, 0.4635, 0.2482], ["As", "4a", 0, 0.3705, 0.5385], ["As", "4a", 0, 0.3875, 0.9123], ["O", "4a", 0, 0.0427, 0.6739], ["S", "4a", 0, 0.2978, 0.2365]], "relaxed_in": "r²SCAN+rVV10", "starting_structure": "a calculated one from the Alexandria database"}, "ground_state": {"method": "r²SCAN+rVV10", "program": "dft", "energy_above_hull_meV_per_atom": 36, "magnetic_order": "none"}, "notes_on_the_results": {"notes": ["Every transition is moved up by 0.35 eV, which makes the least direct gap 1.15 eV, as in HSE06. That is also its band gap.", "The transition across r²SCAN+rVV10's least direct gap, at the zone-boundary point k = (0, 1, 0), is allowed: its Kane energy 2|p|²/m is 1.05 eV, as a mean over polarisations (3.1 along a, 0.00 along b and 0.00 along c).", "Some polarisation reaches 1 per μm at 1.15 eV, and at 1.91 eV all of them do, a spread of 0.76 eV. By axis, it is first reached at 1.15 eV along a, 1.91 eV along b and 1.41 eV along c.", "Up to 8 eV, the mean ε₂, smoothed, has peaks of 6.3 at 2.8 eV and 7.1 at 4.8 eV.", "Light of 589 nm lies above the direct gap, so the index there is the real part of a complex one, which we haven't tested and which can change fast with the wavelength. The mean index rises by 0.4534 from 656 to 486 nm, for an Abbe number of 4.4, which doesn't count, since the crystal absorbs at or near those wavelengths.", "Sunlight (AM1.5G) offers 42.6 mA/cm² above the band gap of 1.15 eV, of which a film 500 nm thick on a mirror, with no reflection at its front, absorbs 38.8. With only the radiative loss of a perfect absorber with that gap, a film's efficiency would be 30.4%.", "The remaining notes are on the crystal's structure and ground state.", "At its size, the gap in r²SCAN+rVV10 is typically 20 to 40% too narrow, by our tests, and can be under half the real one."]}, "run_times": {"this_property": ["HSE06 single point with band energies (18 atoms, 24 k-points, bands at 3 k-points): 42 s on 32 vCPUs (AMD EPYC).", "r²SCAN+rVV10 single point with independent-particle optics, 2 runs (18 atoms, 81 k-points): 54 s (1 k-point for the optics, 80 empty bands) and 11 min (151 empty bands) on 16 vCPUs (AMD EPYC).", "Together these used 3.5 vCPU-hours."]}}